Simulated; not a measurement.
{"formula": "ScHf2Sb", "space_group": "Cmcm", "property": "optical response and colour of a metal", "method": {"name": "r²SCAN", "program": "dft", "known_error": "In our tests on 21 metals, its reflectance near 633 nm missed the measured one by 4 percentage points in the median, but by 19 to 28 in copper, TiN and AuAl₂, and in an earlier test by 38 in VN."}, "notes": ["The spectrum is that of independent particles, without local fields or spin–orbit coupling. The free electrons' damping isn't calculated, but taken as 0.1 eV. The transitions between bands are smeared by 0.1 eV, and their lifetimes, which would smooth peaks and dips, are left out.", "A reflectance is a flat surface's at normal incidence, and the colour is that of its mirror reflection in daylight. They and ε are means over polarisations. The film is free-standing and has that mean ε, and the sunlight is AM1.5G. The sphere is far smaller than the wavelength, and a value for a range is a mean over photon energy. The dip is the lowest clear local minimum from 390 to 750 nm, and its place is only rough.", "The lowest plasmon is taken as the first energy at which ε₁ rises through zero with an ε₂ under 2, or under 5 if that zero is sharp. The strongest peak of energy loss can lie far higher. Over 8 eV ε₁ often grazes zero, so the plasmon can be many eV wide, and another zero could have counted. Its energy hasn't been tested against measurement."], "structure": {"cell": {"a": 4.237, "b": 20.394, "c": 4.251}, "sites": [["Sc", "4c", 0, 0.191, 0.25], ["Hf", "4c", 0, 0.5538, 0.25], ["Hf", "4c", 0, 0.9444, 0.25], ["Sb", "4c", 0, 0.3339, 0.25]], "relaxed_in": "r²SCAN", "starting_structure": "a calculated one from the Alexandria database"}, "values": {"unscreened_plasma_energy_of_free_electrons_eV": 2.67, "least_unscreened_plasma_energy_over_polarisations_eV": 2.08, "polarisation_of_plasmon_and_onset": "along c", "lowest_plasmon_eV": 16.13, "interband_onset_eV": null, "reflectance_percent": {"450 nm": 44, "550 nm": 42, "633 nm": 48, "650 nm": 48}, "permittivity_at_633_nm": {"ε1": 2.9, "ε2": 17}, "dip_in_reflectance": {"wavelength_nm": 520, "reflectance_percent": 41}, "interband_ε2": {"0.5 eV": 35, "0.75 eV": 38, "1 eV": 27, "1.25 eV": 23, "1.5 eV": 19, "2 eV": 16, "3 eV": 14, "5 eV": 11}, "colour_CIELAB": {"L*": 72, "a*": 5, "b*": -1, "C*": 5}, "sunlight_absorbed_by_an_opaque_piece_percent": 50, "daylight_through_a_10_nm_film_percent": 32, "width_of_hyperbolic_range_eV": 0.0, "absorption_of_a_small_sphere_in_water_um2_per_um3": {"400 to 700 nm": 14, "700 to 1350 nm": 6.1}, "mean_interband_ε2_from_800_to_2500_nm": 28}, "ground_state": {"method": "r²SCAN", "program": "dft", "energy_above_hull_meV_per_atom": 0, "magnetic_order": "none"}, "notes_on_the_results": {"notes": ["The free electrons' plasma energy is 2.67 eV (2.6 along a, 2.1 along b and 3.2 along c). The plasmon is given for light polarised along c, where the crystal conducts best. That polarisation's ε₁ first rises through zero at 1.07 eV, but with an ε₂ of 21 that is too damped to count as a plasmon. The lowest zero that is sharp, or has little loss, is the plasmon at 16.13 eV.", "For light polarised along c, the ε₂ of the transitions between bands is already over 1 at 0.3 eV, the lowest energy that is looked at, so no onset is given. A clear window, in which it stays under 1 just above the plasmon, is looked for only where the plasmon lies under 5 eV.", "At 633 nm, by axis, ε is 4.0 + 18i along a, −0.26 + 20i along b and 5.0 + 13i along c. Depending on the polarisation, it reflects 48% along a, 54% along b and 42% along c, a contrast of 12 points.", "The absorption of a small sphere of it in water has no strong, clear peak between 0.5 and 5 eV, but rises to 44 μm² per μm³ by 5 eV. The sphere's plasmon needs ε₁ near −3.5 and a small ε₂.", "From 3.92 eV to 5.34 eV, ε₁ is negative for one polarisation and positive for another, and that is the widest of several such stretches. But to count as hyperbolic it has to be larger in size than ε₂ in both, and no such range is 0.05 eV wide. Within that stretch it comes nearest at 4.72 eV, where ε is −2.9 + 11i along a, 3.1 + 9.1i along b and −0.14 + 9.9i along c."]}, "run_times": {"this_property": ["r²SCAN single point with independent-particle optics (8 atoms, 360 k-points, 180-point k-mesh for the optics, 162 bands, k·p interpolation between the k-points): 2.1 min on 4 vCPUs (AMD EPYC)."]}}